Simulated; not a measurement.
{"formula": "Cs2O", "space_group": "R-3m", "property": "electronic permittivity and Born charges", "method": {"name": "HSE06 perturbation theory, with the ions held, on the structure from r²SCAN+rVV10", "program": "dft", "known_error": "In our tests of HSE06 on 19 crystals without moments, the electronic permittivity was typically 2% from the measured one, and at worst 35% too low."}, "notes": ["The indices and the reflectance, at normal incidence, hold well below the gap and above the vibrations, and the polarisability is by Clausius and Mossotti's relation. A single permittivity is a mean over directions, and the single index and the reflectance follow from the mean electronic permittivity. The principal indices are listed lowest first, and the birefringence is their spread.", "Tensors have x along a and y in the plane of a and b, and a Born tensor is that of the atom at its site's listed position, with a row for each direction of the field.", "The structure's stability wasn't tested in HSE06.", "The remaining notes are on the crystal's structure and ground state.", "The gap in r²SCAN+rVV10 is typically 20 to 30% too narrow, by our tests."], "structure": {"cell": {"a": 4.132, "c": 19.421}, "sites": [["Cs", "6c", 0, 0, 0.2553], ["O", "3a", 0, 0, 0]], "relaxed_in": "r²SCAN+rVV10", "starting_structure": "a measured one from the Crystallography Open Database"}, "values": {"electronic_permittivity": 3.63, "refractive_index": 1.9, "principal_refractive_indices": [1.858, 1.927, 1.927], "birefringence": 0.07, "reflectance_below_the_gap": 0.097, "electronic_polarisability_Å3_per_formula_unit": 10.7, "electronic_permittivity_tensor": [[3.71, 0, 0], [0, 3.71, 0], [0, 0, 3.45]], "born_charges_e": [{"site": "Cs", "mean": 1.26, "tensor": [[1.39, 0, 0], [0, 1.39, 0], [0, 0, 0.99]]}, {"site": "O", "mean": -2.51, "tensor": [[-2.78, 0, 0], [0, -2.78, 0], [0, 0, -1.98]]}]}, "ground_state": {"method": "r²SCAN+rVV10", "program": "dft", "energy_above_hull_meV_per_atom": 0, "magnetic_order": "none"}, "run_times": {"this_property": ["HSE06 single point (3 atoms, 49 k-points): 5 s on 16 vCPUs (AMD EPYC).", "HSE06 DFPT permittivity and Born charges with their ground state (3 atoms, 49 k-points, further k-points of its own for the field's response): 16 s on 16 vCPUs (AMD EPYC).", "Together these used 5.6 vCPU-minutes."]}}